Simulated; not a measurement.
{"series": "one dangling bond's passivants (at H215, a dangling bond on O, backed by two Al) in a stack of amorphous Al₂O₃ on monolayer WSe₂, by the passivant", "what_changes": "the passivant", "about": "These values are gathered from the members' own records, and the series may have further members that aren't given here. A pair of members is compared in the methods that have both. The methods disagree on it if two put it in opposite orders, each by more than any stated margin, and it's otherwise too close to tell if one is within that margin. Signs are counted likewise. A percentage is null where the mean size is within the margin. Agreement between methods doesn't show that they're right.", "quantities": [{"quantity": "the energy that passivation takes up, in eV, with atoms exchanged with their elements and the Fermi level at mid-gap in monolayer WSe₂", "methods_and_checks": ["Plane-wave PAW DFT, with waves that fade out about a cutoff of 510 eV and end at 561, the one k-point (¼, ¼, ¼) and 0.01 eV of Gaussian smearing. The meta-GGA r²SCAN and the screened hybrid HSE06 each relaxed all the atoms, at a fixed lattice. In this stack r²SCAN has rVV10 and HSE06 has D3(BJ), and the others have no dispersion. In the model that corrects for periodic images, the sheet has its bulk crystal's permittivities over one layer's spacing, and a further 0.6 Å of vacuum, with smoothed edges, parts it from the insulator on each side. That width was fitted to the far atoms' potentials in 58 charged states of such stacks with glasses, and in five with h-BN. The learned potential PET-MAD proposed the forms. Each defect is in its lowest held charge, and a group such as OH is whole unless a note says otherwise. A layer's band edges are calculated apart, in the same functional on a k-mesh, and lined up by the potential at its inner atoms. They are the bulk material's, and lack a thin layer's confinement, though a monolayer's are those of the lone sheet. A crystal's have r²SCAN's shift from spin–orbit coupling, which nothing else has, and a glass's lie in the tails of its bands. Against 10 measured activation energies of H₂'s reaction with dangling bonds and of the H's loss, with zero-point terms, HSE06 was 0.35 eV off on average (16% of their size). That missed our marks, but beat predicting no change between like cases. The others' mean misses were: HISS 0.36 eV (17%), r²SCAN 0.39 eV (18%). At the Si and Ge of a channel, its barriers counted from H₂ in the gas were on average 0.33 eV too low (21%), and its energies to free an H atom 0.48 eV too high (18%). Some of the measured barriers count from H₂ dissolved in the oxide, which could move that first error by 0.1 eV (6%) either way. Those are all in Si, SiGe, SiC or SiO₂, and no other material's, passivant's or step's energy was checked. r²SCAN's anharmonic X–H stretches were on average 2.6% from 12 measured ones, some of them on free surfaces. That failed our check, as it did no better between like cases than predicting no change. Against 10 measured levels of dangling bonds at Si and SiC under SiO₂, HSE06 was 0.58 eV off on average (28% of the gap). That failed our check, as it did no better between like cases than predicting no change. On Si its +1/0 levels were on average 0.31 eV too low (28%), and its 0/−1 levels 0.13 eV too high (12%). On SiC those of a C adatom over a second-layer C, which may not be the measured centre, were 2.01 eV too high (62%). Against 46 measured levels of main-group defects in bulk crystals, placed in the middle of such stacks' channels, HSE06 gave a value for 43, and was 0.13 eV off on average (7% of the gap). That missed our marks, but beat predicting no change between like cases. Against 24 measured levels of transition metals placed likewise, HSE06 was 0.18 eV off on average (13% of the gap). That passed our check. Against 9 measured levels in insulators, which are less surely assigned, HSE06 gave a value for 7, and was 0.54 eV off on average (8% of the insulator's calculated gap), mostly too low. That missed our marks, but beat predicting no change between like cases. Against 36 measured valence offsets at insulators, HSE06 was 0.73 eV off on average (36% of their size), mostly too low. That missed our marks, but beat predicting no change between like cases. HSE06's isotropic hyperfine couplings were a median of 22% from 9 measured ones. That missed our marks, but beat predicting no change between like cases."], "members": [{"member": "Cl in place of the O", "note": "At mid-gap HSE06 has the charge −1 when bare, and 0 with the passivant. Bare: In HSE06's charge −1 every held start rebonded, so that the defect left the site at which it was made, or spread into the glass. Bare: In HSE06's charge −1 one of the stack's own H atoms has left its bond (O154–H214), which makes another defect. Its energy and levels include that reaction. With the passivant: In HSE06's charge 0 the whole sheet has slid along the film, as only so small a cell allows. That is in its energy.", "HSE06": 1.45, "HISS": 1.8, "r²SCAN": 1.72}, {"member": "F in place of the O", "note": "At mid-gap HSE06 has the charge −1 when bare, and 0 with the passivant. Bare: In HSE06's charge −1 every held start rebonded, so that the defect left the site at which it was made, or spread into the glass. Bare: In HSE06's charge −1 one of the stack's own H atoms has left its bond (O154–H214), which makes another defect. Its energy and levels include that reaction.", "HSE06": -0.88, "HISS": -1.02, "r²SCAN": -0.86}, {"member": "H", "note": "At mid-gap HSE06 has the charge −1 when bare, and 0 with the passivant. Bare: In HSE06's charge −1 every held start rebonded, so that the defect left the site at which it was made, or spread into the glass. Bare: In HSE06's charge −1 one of the stack's own H atoms has left its bond (O154–H214), which makes another defect. Its energy and levels include that reaction.", "HSE06": -0.61, "HISS": -0.63, "r²SCAN": -0.45}], "agreement": {"margin": 0.05, "all methods": {"on_each_member's_sign": {"agree": 3, "disagree": 0}, "on_each_pair's_order": {"agree": 3, "disagree": 0}}, "HISS against HSE06": {"on_each_member's_sign": {"agree": 3, "disagree": 0}, "on_each_pair's_order": {"agree": 3, "disagree": 0}, "mean_difference": 0.0633, "mean_absolute_difference_as_percent_of_the_mean_size": 17.3, "mean_absolute_difference_in_changes_between_members_as_percent_of_their_mean_size": 21.0}, "r²SCAN against HSE06": {"on_each_member's_sign": {"agree": 3, "disagree": 0}, "on_each_pair's_order": {"agree": 3, "disagree": 0}, "mean_difference": 0.15, "mean_absolute_difference_as_percent_of_the_mean_size": 15.3, "mean_absolute_difference_in_changes_between_members_as_percent_of_their_mean_size": 10.7}}}]}